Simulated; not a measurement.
{"formula": "Ag2FeSnSe4", "space_group": "Pmn2_1", "property": "lattice thermal conductivity", "of": {"temperature_K": 600}, "method": {"name": "the phonons' Boltzmann equation with three-phonon, four-phonon and isotope scattering but none by spins, and wave-like tunnelling between branches, on forces from r²SCAN+rVV10", "program": "The DFT code, phono3py 4.13 and FourPhonon 1.3, with our own scripts for the force constants", "known_error": "In our tests near 300 K, some in PBEsol, crystals that were too anharmonic for this method or had imaginary modes came out at 0.3 to 4 times the measured value."}, "notes": ["The crystal is taken as perfectly ordered, and any mixing of its elements on one kind of site, as in a solid solution, would usually lower the conductivity, and greatly if their masses differ widely.", "The forces are those of the antiferromagnetic state that was calculated, at 0 K. Heat that the spins carry is left out, and so is their scattering of phonons. That scattering would lower the lattice's part, above all where the spins are disordered. In our test at 300 K, MnF₂, MnO and MnTe, and NiO and Fe₂O₃ with a U, came out at 0.7 to 1.4 times their measured conductivities, but Cr₂O₃ at 3.4 times.", "An element's sites are numbered in the order in which the structure lists them.", "Wavevectors q are in the reciprocal axes of the conventional cell.", "The values leave out spin–orbit coupling.", "The remaining notes are on the crystal's structure and ground state.", "r²SCAN+rVV10 can choose the wrong magnetic order, or give one to a crystal that really has none."], "caution": "Some of these results are doubtful; see the notes after them.", "structure": {"cell": {"a": 8.157, "b": 7.322, "c": 6.925}, "sites": [["Ag", "4b", 0.2475, 0.1789, 0], ["Fe", "2a", 0, 0.3353, 0.4763], ["Sn", "2a", 0, 0.6601, 0.9833], ["Se", "2a", 0, 0.3426, 0.8276], ["Se", "2a", 0, 0.6421, 0.3548], ["Se", "4b", 0.2411, 0.1638, 0.3758]], "relaxed_in": "r²SCAN+rVV10", "starting_structure": "a calculated one from the Materials Cloud three-dimensional crystals database, as copied in the data set Massive Atomic Diversity"}, "values": {"conductivity_W_per_m_K": null}, "ground_state": {"method": "r²SCAN+rVV10", "program": "dft", "energy_above_hull_meV_per_atom": 46, "magnetic_order": "antiferromagnetic"}, "notes_on_the_results": {"notes": ["The conductivity isn't settled, since in displacements as large as thermal motion's at 600 K the cubic forces are 34.9% of the harmonic ones, and we trust force constants of the lattice at rest only up to 30%. The fitted force constants give no imaginary phonon.", "Its phonons' widths are on average 14.1% of their frequencies, where we trust this perturbation theory only up to 8%. Without four-phonon scattering, whose calculated rates are unsure once they are so high, the mean width would be 8.3%. The solution itself came to 0.42 W/(m K), as a mean over directions. That and the figures below may be far off, and count as no values. In our tests, crystals that were too anharmonic mostly came out at 0.4 to 0.9 times their measured conductivities, but CuI at 4 times. The force constants were fitted to the forces in 46 randomly displaced supercells, without the long-range forces of Born charges, for which the crystal's gap in r²SCAN+rVV10 is too narrow.", "By direction, the solution came to 0.48 W/(m K) along a, 0.35 along b and 0.43 along c.", "The heat capacity is 1.59 MJ/(m³ K). In displacements as large as classical thermal motion's, the cubic forces are 35% of the harmonic ones. The strongest bonds set that figure, which says little of a loosely held atom. Over all the modes, most of which carry little heat, the phonons' widths are on average 14.1% of their frequencies, and would be 8.3% without four-phonon scattering. Four-phonon collisions make 40% of the scattering of those that carry the heat.", "Half of the heat is carried by phonons below 22 cm⁻¹, and nine tenths below 81, in a spectrum that reaches 250 and whose widest gap runs from 183 to 211. Half is carried by free paths of over 4.8 nm, in modes that hold 0.86% of the heat capacity. Half is carried by phonons that are faster than 1.3 km/s, and half by those that live longer than 3.4 ps. These medians follow whichever modes still carry the heat, so more scattering can raise them.", "By frequency, in steps of 10 cm⁻¹ from zero, the shares of the heat are 15, 28, 14, 5, 12, 7, 4, 4, 5 and 2%, with 4% above 100. By branch, counted from the lowest at each wavevector, the first 6 carry 21, 27, 7, 2, 2 and 2%, and the other 42 together 40%.", "These are the 8 modes with the largest shares of the heat on this mesh of 441 wavevectors, each with its number of equivalent wavevectors, its frequency, speed and lifetime, and their joint share: branch 2 at q = (1/7, 0, 0), ×2, 8 cm⁻¹, 1.4 km/s, 59 ps, 4.1%; branch 3 at q = (0, 1/7, 0), ×2, 22 cm⁻¹, 3.2 km/s, 8.0 ps, 3.3%; branch 2 at q = (0, 1/7, 1/9), ×4, 14 cm⁻¹, 1.6 km/s, 20 ps, 3.0%; branch 2 at q = (0, 0, 1/9), ×2, 8 cm⁻¹, 1.4 km/s, 47 ps, 2.9%; branch 1 at q = (1/7, 0, 1/9), ×4, 11 cm⁻¹, 1.4 km/s, 22 ps, 2.5%; branch 2 at q = (1/7, 1/7, 1/9), ×8, 16 cm⁻¹, 1.4 km/s, 12 ps, 2.4%; branch 2 at q = (0, 1/7, 0), ×2, 9 cm⁻¹, 1.4 km/s, 30 ps, 2.2%; branch 1 at q = (1/7, 0, 0), ×2, 7 cm⁻¹, 1.2 km/s, 42 ps, 2.1%. The modes nearest Γ also stand for the longer waves that the mesh misses, so their shares, and those of the lowest frequencies, depend on the mesh. The four-phonon rates are sampled at random, so the lifetime and share of a mode that is scattered mostly that way can be far off.", "It would be 50% higher without four-phonon scattering, the same with one isotope of each element, and the same by relaxation times, which treat every collision as resisting the flow. Tunnelling between modes gives 43% of it, or 0.18 W/(m K), which is left out of the shares of the heat above. Our own correction for the longest sound waves, which phono3py's mesh samples poorly, gives 8% of the conductivity. In grains of 100 nm, whose walls scatter every phonon, it is 0.39 W/(m K), or 93% as much. That includes 0.18 W/(m K) of tunnelling, which was calculated again with the walls' scattering added to the modes' widths. Of the heat in those grains, tunnelling aside, half is carried below 28 cm⁻¹ and nine tenths below 83, and the lowest three branches carry 49%. With tunnelling, the conductivity within such a grain is 0.45 W/(m K) along a, 0.32 along b and 0.40 along c. Tunnelling isn't calculated again for the mean values without four-phonon scattering and with one isotope of each element, but is held at 0.18 W/(m K).", "By the fitted force constants, the lowest optical mode at Γ is 25 cm⁻¹, moving the atoms mostly along a, with 69% of its kinetic energy on Ag and 31% on Se (16% on Se1 and 15% on Se2); and the lowest mode of the waves that double the cell, at q = (0, 1/2, 0), is 18 cm⁻¹, moving the atoms mostly along a, with 40% of its kinetic energy on Se (18% on Se3 and 11% on Se1), 39% on Ag and 15% on Sn. Under 40 cm⁻¹ the fit can be off by tens of cm⁻¹, and can hide a weak instability. A mode can be low because its atoms are heavy, so these shares needn't show which atom is held most loosely.", "At 600 K its phonons are strongly damped. Heat then also shifts their frequencies, which is left out, and can change the value by a third or more.", "A separate calculation of its harmonic spectrum, by frozen waves, found no imaginary mode at its own wavevectors.", "The remaining notes are on the crystal's structure and ground state.", "Calculated moments can open a gap as narrow as this crystal's in one that is really a metal, as r²SCAN's do in TaSe₂, though a real gap may also be wider."]}, "run_times": {"this_property": ["Drawing of randomly displaced supercells: 2 s on 4 vCPUs (Intel Xeon).", "r²SCAN+rVV10 single point, 50 runs (spin-polarised): from 2.5 min (128 atoms, 2×2×2 k-mesh) to 10 min (160 atoms, 12 k-points) on 16 vCPUs, summing to 4.8 h.", "phono3py and FourPhonon, phonon Boltzmann transport with three-phonon scattering and randomly sampled four-phonon processes, after a fit of force constants to given forces (16 atoms, 441 three-phonon q-points): 2.8 min on 16 vCPUs (AMD EPYC).", "Together these used 78 vCPU-hours."]}}